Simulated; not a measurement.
{"formula": "Ba5Bi2O10", "space_group": "Cc", "property": "point defect", "of": {"defect": "Cl on O's site", "site": ["O", "4a", 0.4463, 0.4184, 0.3729]}, "method": {"name": "HSE06 supercell at one k-point, with the atoms held where r²SCAN left them after a search in PBEsol, and corrected for its size", "program": "VASP 6.6.1, with our DFT code for the band gap and the permittivities, and pydefect 0.10.1 for the correction"}, "notes": ["Only the nearest neighbours are listed, so longer bonds may be left out.", "In such a compound of Bi, HSE06's gap may be too wide as well as too narrow, and the levels' depths err with it.", "The remaining notes are on the crystal's structure and ground state.", "The gap in r²SCAN is typically 20 to 30% too narrow, by our tests."], "caution": "Some of these results are doubtful; see the notes after them.", "structure": {"cell": {"a": 6.254, "b": 10.869, "c": 18.474, "beta": 88.55}, "sites": [["Ba", "4a", 0, 0.0088, 0], ["Ba", "4a", 0.0223, 0.0145, 0.7442], ["Ba", "4a", 0.0226, 0.3175, 0.8951], ["Ba", "4a", 0.0475, 0.3409, 0.3507], ["Ba", "4a", 0.505, 0.1685, 0.6235], ["Bi", "4a", 0.0241, 0.3473, 0.7042], ["Bi", "4a", 0.4951, 0.1716, 0.0416], ["O", "4a", 0.0899, 0.4811, 0.2439], ["O", "4a", 0.182, 0.2136, 0.4779], ["O", "4a", 0.2532, 0.3829, 0.6112], ["O", "4a", 0.2119, 0.2353, 0.0032], ["O", "4a", 0.2562, 0.2541, 0.7586], ["O", "4a", 0.2699, 0.1843, 0.2745], ["O", "4a", 0.3157, 0.067, 0.1256], ["O", "4a", 0.4463, 0.4184, 0.3729], ["O", "4a", 0.5182, 0.0174, 0.9781], ["O", "4a", 0.4655, 0.3077, 0.132]], "relaxed_in": "r²SCAN", "starting_structure": "a guess, made by putting other elements into another crystal's structure, and relaxing or resizing it with learned potentials"}, "values": {"host_band_gap_eV": 2.79, "stable_charges": null, "transition_levels": [{"charges": "+1/-1", "above_valence_band_eV": null, "below_conduction_band_eV": null}]}, "ground_state": {"method": "r²SCAN", "program": "our DFT code", "energy_above_hull_meV_per_atom": 5, "magnetic_order": "none"}, "notes_on_the_results": {"notes": ["Charges from +1 to −1 were calculated, in a supercell of 102 atoms whose images lie 10.8 Å apart. There, at one mean-value k-point, away from Γ, VASP relaxed 13 defect structures with PBEsol, and then, with r²SCAN, the best at each charge that the defect held. A relaxation stops, often at its first step in the second functional, once it is predicted to gain under 4 meV more in the first or 8 meV in the second, and that gain is counted. One that runs out of steps may have up to 50 meV left. The size correction (after Kumagai and Oba) uses a static permittivity of 18 to 23 by axis. Of three sites it is on the one that is lowest at a charge of +1, by 2.11 and 2.44 eV in PBEsol. Its other charges were started only there, and on another site its levels may differ. Of the ten sites that O has, only three were calculated.", "VASP then ran HSE06 on two of the defect's structures and on the perfect cell, with the atoms held. Those are the states that were stable in r²SCAN or might become so, and the hybrid hasn't tested any other charge. The valence-band top is the perfect cell's highest level, moved by r²SCAN's step from its k-point to the true top, and the gap of 2.8 eV is HSE06's by our DFT code. These values leave out spin–orbit coupling, which widens the ground state's gap by 0.02 eV.", "The study in r²SCAN has these doubts. At a charge of −1, but for the move of the conduction-band bottom to HSE06's, electrons are bound hardly more deeply than in the perfect crystal, if at all, and may lie on the host. So that charge isn't counted. Whether a charge more negative than +1 is stable isn't known, since that turns on an energy that this method can't give. The hybrid ran only on its structures, so a level beside a charge of −1 isn't settled here either.", "As the Fermi level rises through the gap, the defect's charge seems to go from +1 to −1. (+1/−1) isn't settled: at a charge of 0, the search for a trapped electron found only one that has at most a quarter of its orbital on any one atom, and whose depth this method can't give. Such a carrier can still be a small polaron that one atom shares with its neighbours. By r²SCAN or r²SCAN+rVV10, with the self-interaction taken out, most that we examined had over two thirds of their orbital on seven atoms. Whatever that state's energy, the charges +1 and −1 cross 1.84 eV above the valence-band top and 0.95 eV below the conduction-band bottom, so the donor level is at least that deep. The charge of −1 may not be stable at all, since the state at a charge of 0 may lie lower.", "Counting from the valence-band top, the study from r²SCAN's energies, in the same gap, has (+1/−1) unsettled at 1.97 eV. Not all of that study's levels are settled.", "At a charge of +1, it has 4 Ba at 2.91 to 3.41 Å and 4 O at 3.53 Å, where O had 4 Ba at 2.51 to 2.67 Å and 3 O at 3.34 to 3.40 Å, and lies 0.6 Å off the site. At a charge of −1, it has 5 Ba at 2.97 to 3.54 Å and 3 O at 3.50 to 3.59 Å, where O had 4 Ba at 2.51 to 2.67 Å and 2 O at 3.34 to 3.37 Å, and lies 0.6 Å off the site, and 3 O atoms have moved 0.6 to 0.8 Å off their sites.", "The remaining notes are on the crystal's structure and ground state.", "The crystal's relaxation moved far from the starting structure."], "on_the_method": {"known_error": "Twenty donors' levels were 0.13 eV from measured ones on average, but the eight deeper than 0.1 eV were 0.3 off and the worst 1.2."}}, "run_times": {"this_property": ["Our DFT code, r²SCAN single point (34 atoms, 16 k-points): 43 s on 4 vCPUs (Intel Xeon).", "Our DFT code, HSE06 single point with band energies (34 atoms, 16 k-points, bands at 1 k-point): 4.3 min on 32 vCPUs (Intel Xeon).", "Our DFT code, r²SCAN single point with band energies (34 atoms, 30 k-points, bands at 4 k-points): 26 s on 16 vCPUs (Intel Xeon).", "Our DFT code, r²SCAN DFPT Γ-point phonons, permittivity and Born charges with their ground state (34 atoms, 30 k-points, further k-points of its own for the field's response): 3.1 min on 16 vCPUs (AMD EPYC).", "pydefect, finite-size charge corrections, 22 runs: 2 to 11 s each on 4 vCPUs, summing to 87 s.", "Its runs, timed or not, include those on the perfect crystal, and the semilocal search for the defect's structures."]}}